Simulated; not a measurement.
{"formula": "Cu3N", "space_group": "Pm-3m", "property": "relaxed structure and ground state", "method": {"name": "LDA", "program": "dft", "in_general": "The crystal is relaxed with density functional theory in a plane-wave PAW code, using LDA, the local density approximation, with spin. DFT starts from a learned potential's guess (PET-MAD or PET-OMat) where that lies near the starting structure, and from the starting structure too where the guess goes far. A few collinear magnetic orders are tried wherever a moment survives, and the relaxation keeps the starting symmetry unless such an order lowers it. All this is at 0 K, for perfectly ordered crystals, without zero-point energy, spin–orbit coupling, a Hubbard U or long-range dispersion forces.", "caveats": ["Its PAW files were made for PBE, and in tests two programs' LDA formation energies typically differed by 0.01 eV per atom, and by 0.02 in oxides."]}, "structure": {"cell": {"a": 3.721}, "sites": [["Cu", "3c", 0, 0.5, 0.5], ["N", "1b", 0.5, 0.5, 0.5]], "relaxed_in": "LDA", "starting_structure": "a measured one from the Crystallography Open Database", "before_relaxation": {"space_group": "Pm-3m", "cell": {"a": 3.814}, "sites": [["Cu", "3c", 0, 0.5, 0.5], ["N", "1b", 0.5, 0.5, 0.5]]}}, "values": {"volume_Å3_per_atom": 12.88, "density_g_per_cm3": 6.6, "formation_energy_eV_per_atom": 0.203, "band_gap_eV": 0.0, "magnetic_order": "none"}, "measured": ["Measured at an unlisted temperature: a = 3.814 Å (Zachwieja and Jacobs, Journal of the Less-Common Metals 161, 175, 1990; COD 1536894). The relaxed volume is 7.1% smaller."], "notes_on_the_results": {"notes": ["Relaxed Cu₃N: space group Pm-3m, 4 atoms in the primitive cell, 12.88 Å³ per atom, 6.60 g/cm³", "Neighbours: Cu has 2 N at 1.86 Å (180° apart) and 8 Cu at 2.63 Å. N has 6 Cu at 1.86 Å [NCu₆ octahedron].", "Formation energy: 0.203 eV per atom, from fcc Cu (space group Fm-3m) and N₂ molecules.", "Magnetism: no moments. No lower state came from starting with parallel spins.", "Band gap (LDA): none, as the valence and conduction bands overlap, by at least 0.03 eV. The density of states at the Fermi level, averaged over about 0.1 eV, is 0.03 per eV per atom."]}, "run_times": {"this_calculation": ["LDA single point, 4 runs (4 atoms): from 4 s (256 k-points, spin-polarised) to 4 s (686 k-points, spin-polarised, light settings) on 4 vCPUs (AMD EPYC), summing to 16 s.", "LDA relaxation, 2 runs (4 atoms): 4 s (686 k-points, 5 steps) and 9 s (4,394 k-points, 4 steps) on 4 vCPUs (AMD EPYC).", "LDA single point with band energies, 3 runs (4 atoms, 864 k-points): from 3 s (bands at 6 k-points) to 6 s (bands at 490 k-points) on 4 vCPUs (AMD EPYC), summing to 13 s.", "Together these used 2.8 vCPU-minutes."]}}